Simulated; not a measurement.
{"formula": "Sr3CaN2", "space_group": "C2/m", "property": "electric field gradients and quadrupole couplings", "method": {"name": "r²SCAN+rVV10", "program": "dft", "known_error": "In our tests on 74 crystals, 83 quadrupole couplings of various elements lay typically 10% from the measured ones, and within 25% four times in five, though small ones can be far off."}, "notes": ["The gradients are for atoms at rest. Vzz is the tensor's principal value of largest size. A coupling is the size of eQVzz/h, for the isotope's tabulated quadrupole moment Q (Stone, IAEA, INDC(NDS)-0833, 2021). A site's number counts its element's sites in the structure's order."], "caution": "Some of these results are doubtful; see the notes after them.", "values": {"sites": {"Sr1": {"Vzz_1e21_V_per_m2": -2.17, "asymmetry": 0.36, "isotope": "87Sr", "quadrupole_coupling_size_MHz": 16.0, "highest_NQR_line_MHz": 2.64}, "Sr2": {"Vzz_1e21_V_per_m2": 2.2, "asymmetry": 0.19, "isotope": "87Sr", "quadrupole_coupling_size_MHz": 16.2, "highest_NQR_line_MHz": 2.7}, "Sr3": {"Vzz_1e21_V_per_m2": -0.97, "asymmetry": 0.87, "isotope": "87Sr", "quadrupole_coupling_size_MHz": 7.16, "highest_NQR_line_MHz": 1.12}, "Ca": {"Vzz_1e21_V_per_m2": 2.32, "asymmetry": 0.2, "isotope": "43Ca", "quadrupole_coupling_size_MHz": 2.29, "highest_NQR_line_MHz": 0.488}, "N1": {"Vzz_1e21_V_per_m2": 1.05, "asymmetry": 0.36, "Vzz_axis": "at 47° to its shortest bond (to Ca)", "isotope": "14N", "quadrupole_coupling_size_MHz": 0.521, "highest_NQR_line_MHz": 0.438}, "N2": {"Vzz_1e21_V_per_m2": 1.1, "asymmetry": 0.5, "Vzz_axis": "at 56° to its shortest bond (to Ca)", "isotope": "14N", "quadrupole_coupling_size_MHz": 0.541, "highest_NQR_line_MHz": 0.474}}}, "structure": {"cell": {"a": 17.212, "b": 3.761, "c": 13.002, "beta": 127.14}, "sites": [["Sr", "4i", 0.1484, 0, 0.2112], ["Sr", "4i", 0.3511, 0, 0.0424], ["Sr", "4i", 0.3511, 0, 0.5355], ["Ca", "4i", 0.1647, 0, 0.7232], ["N", "4i", 0.2491, 0, 0.627], ["N", "4i", 0.2512, 0, 0.1284]], "relaxed_in": "r²SCAN+rVV10", "starting_structure": "a calculated one from the Alexandria database"}, "ground_state": {"method": "r²SCAN+rVV10", "program": "dft", "energy_above_hull_meV_per_atom": 9, "magnetic_order": "none"}, "notes_on_the_results": {"notes": ["By Löwdin's projections, N1's p orbital along the axis of Vzz holds 1.40 electrons, and the two across it 1.42 each on average; N2's p orbital along the axis of Vzz holds 1.41 electrons, and the two across it 1.43 each on average. These counts move charge from anions to cations, so they compare only between sites with like neighbours, and to about 0.03 electron. In our tests an imbalance of under 0.2 electron followed the gradient poorly.", "At Sr1, Sr2, Sr3 and Ca, a coarser mesh of k-points may change the gradient by up to a quarter, or by 0.04 × 10²¹ V/m² where it is small.", "Where the asymmetry is near 1, Vzz's sign and axis say little."]}, "run_times": {"this_property": ["r²SCAN+rVV10 single point with electric field gradients, 2 runs (12 atoms): 15 s (300 k-points) and 25 s (625 k-points) on 16 vCPUs (AMD EPYC).", "r²SCAN+rVV10 single point (12 atoms, 300 k-points): 23 s on 16 vCPUs (AMD EPYC).", "Together these used 17 vCPU-minutes."]}}